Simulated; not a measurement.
{"step": "Al(CH3)3* → Al(CH3)2* + CH3*", "covered_by": "(Cp)*, 4 in the cell, or 2.3 a nm²", "abbreviations": {"Cp": "cyclopentadienyl, C5H5"}, "face": "Mo(110)", "about": "Part of a network of reactions for the thermal atomic layer deposition of Mo on itself. The slab was cut from the crystal at rev-vdW-DF2's lattice (a = 3.149 Å), and is 6.7 Å thick, with its lowest 50% of atoms held. In rev-vdW-DF2's tests of this slab with Cl, CO and an adatom, a finer k-mesh than the energies' moved an energy of adsorption by up to 0.03 eV (1.5%), a wider cell (where the site was the same) by 0.02 eV (0.8%), and more held layers by 0.02 eV (0.9%), where the percentages are of those energies' mean size. ", "method": "Plane-wave PAW DFT in our DFT code. rev-vdW-DF2 made the structures and vibrations, from starts that learned potentials proposed, and r²SCAN+rVV10, optB88-vdW and RPBE are single points on those structures. optB88-vdW is close kin to rev-vdW-DF2, so their agreement shows little. RPBE has no dispersion, so it binds large fragments too weakly, to the slab and to each other. A star marks what is adsorbed. Energies are electronic, with no zero-point energy unless they say so. PET-MAD ran with D3 dispersion. The slab is Mo100, with its lowest 50 atoms held, in a cell of 1.75 nm² by 25 Å, with a dipole correction. Its k-mesh is 2×2 shifted for structures and 3×3 for energies, which are extrapolated from a Gaussian smearing of 0.2 eV. Each energy had a search for lower electronic states. rev-vdW-DF2's also tested for a magnet, and the other methods have spin only where it found one. In a bond or a structure the slab's atoms are marked (s) and the layer's (l), and z is from the slab's highest atom under the layer alone. Atoms count as bonded within 1.22 times the sum of their covalent radii plus 0.1 Å, and hollows of different stacking aren't told apart. Wavenumbers are with the slab held still, so by the reduced mass the stretch of a bond to one of its atoms is too low, by up to about half where that atom is much the lighter. The layer is held still too, so the stretch of a heavy atom's bond to one of its light atoms can be several times too low. The layer's copies are spectators, and whatever the equation names is added to them. Every structure has that same count, which stay whole on the slab but are arranged anew, and its energy is taken against the layer alone, as its own search arranged it, which needn't be the lowest way. What is added can squeeze the spectators into the rest of a small cell, which can cost more than on a wide face at this coverage. Only a metal atom that is added, bare or in a complex, may bond to spectators, and not if one of its ligands is their like. Any other bond to one counts as another species, and so as another step. Whether such a layer would form, or last at a process's temperature, isn't tested here. Each reactant and product is at its lowest found, in a cell of its own with the whole layer. But Al(CH3)3* was sought by landing the free molecule, so a lower form may lie behind a barrier. A path may pass through such a form, and the values still count from the given one.", "the_layer_alone_in_rev-vdW-DF2": {"copies_by_their_bonds": {"C to 1 Mo; C to 2 Mo (×4)": 4}}, "search": "The learned potential PET-MAD began 18 scans and 40 guesses with the bonds half made, tried tops in 80 further arrangements of the spectators, and refined the lowest. DFT tried 3 of its lowest paths, and a lower one may exist. Moves between sites, of the spectators too, are taken to be faster than the step.", "known_errors": ["Against 15 barriers of small molecules on Ru, Rh, Ir and NiAl, derived from measurements (three are those of functionals that match molecular beams, one of them RPBE), the mean absolute error was 0.41 eV (46% of the mean size) in rev-vdW-DF2, 0.50 (55%) in r²SCAN+rVV10, 0.35 (39%) in optB88-vdW and 0.16 (18%) in RPBE. On average rev-vdW-DF2 put the 7 from the gas 0.56 eV (77%) too low, the 5 splittings on the surface 0.29 eV (31%) too low and the 3 recombinations 0.28 eV (22%) too high. In rev-vdW-DF2, 29 differences between them of over 0.2 eV (0.87 on average) were 58% off, and 86% had the right sign. So rev-vdW-DF2 missed our pass mark (0.2 eV and 25%, with differences under 50% off and 85% right in sign). RPBE met it. Trends between faces are barely tested. No measured case had a halogen, a precursor or a large ligand, or was on Mo or a silicide.", "In all 26 whole reactions that were checked against tabulated enthalpies (of metal halides, carbonyls and RuO₄), all four methods put the way from the gaseous precursor to the film too far uphill, by a mean 1.6 to 1.9 eV a molecule (47% to 57% of the mean size). Their spread doesn't show this error, and how it's shared among the steps is unknown.", "That check is of clean faces. Among spectators only two values were checked, water's binding among O on Ru and CO's barrier to burning among O on Rh (with 0.44 of a layer, against the measured 0.5), and the mean absolute error was 0.18 eV (20% of the mean size) in rev-vdW-DF2, 0.33 (37%) in r²SCAN+rVV10, 0.18 (21%) in optB88-vdW and 0.27 (30%) in RPBE. These are too few for a pass.", "A lower arrangement may exist. A fragment that is no step's reactant has seldom had such a start.", "Of 161 random states and tops on covered faces, a search twice as long from another seed found one lower by over 0.1 eV for 29 (18%), by 1.12 eV at most, and only a higher one for 25. It found one for 1 of the 2 that had none.", "In 14 random cases with no spin in the narrower cells, VASP's r²SCAN+rVV10 gave the saddles' heights over their two ends within 0.008 eV of this program's on average (1.0% of their mean size), and 0.04 eV at worst."], "outcome": "On the lowest proposed path DFT found no saddle, and its start relaxed straight to the products. The top is no stationary point: DFT relaxed it with its reacting coordinates held where PET-MAD's path was highest, and with springs on any other bond within the adsorbate that was about to part.", "entrance": "PET-MAD pressed the molecule through the layer onto the slab and lifted it off in several ways, and DFT relaxed only the highest point of the lowest one or two, with the height of its centre held and springs that keep its bonds from stretching far, which can raise it. A point whose layer then moved by over 0.8 Å is passed over, so the easiest way in may be lower. It lay 4.5 Å from the slab, and at -0.11 eV against the free molecule in rev-vdW-DF2. So no clear barrier over the gas was seen, but the potential may hide one further in. The layer moved by up to 0.3 Å in that relaxation, so a point further in may lie higher.", "in_rev-vdW-DF2": {"apart": {"Al(CH3)3*": "Al to 3 Mo; C to 1 Mo (×2); H to 1 Mo", "CH3*": "C to 3 Mo"}, "along_the_path": {"top": {"eV_against_the_top_on_the_structures_mesh": 0.0, "parting_Al1–C2_Å": 2.71, "bonded": "Al to 4 Mo; C to 2 Mo; H to 1 Mo (×2); C to 1 Mo"}, "after": {"eV_against_the_top_on_the_structures_mesh": -0.29, "parting_Al1–C2_Å": 3.37, "bonded": "Al to 4 Mo; C to 3 Mo; H to 1 Mo (×3); C to 1 Mo"}}, "at_the_top": {"bonds_to_the_slab_Å": {"Al1–Mo(s)": [2.6, 2.79, 2.8, 3.28], "C2–Mo(s)": [2.31, 2.43], "H4–Mo(s)": [2.04], "C10–Mo(s)": [2.47], "H11–Mo(s)": [2.15]}, "own_bonds_Å": {"C2–H3": 1.14, "C2–H4": 1.15, "Al1–C6": 1.98, "Al1–C10": 2.1}, "bader_charge_e": -0.36, "bader_charges_e": {"Al1": 1.66, "C2": -0.48, "C6": -0.69, "C10": -0.68}, "work_function_eV": {"the_layer_alone": 3.47, "with_it": 3.65}, "wavenumbers_cm-1": "64i 83 88 103 127 155 179 206 258 263 282 374 396 447 577 590 603 616 656 677 704 1157 1164 1204 1281 1366 1389 1397 1400 1467 2445 2500 2597 2817 2913 2917 2975 2982 3001", "to_the_nearest_spectators_Å": ["H4–H(l) 2.31", "H7–H(l) 2.33", "H11–H(l) 2.77"], "structure_Å": "Al1 0.00 0.00 2.01; C2 -1.19 -2.42 1.74; H3 -2.20 -2.92 1.91; H4 -0.40 -3.24 1.87; H5 -1.06 -1.95 2.75; C6 -0.66 0.52 3.81; H7 -1.75 0.71 3.82; H8 -0.17 1.46 4.11; H9 -0.43 -0.23 4.58; C10 1.79 -1.00 2.46; H11 2.65 -1.42 1.86; H12 2.26 -0.26 3.13; H13 1.45 -1.86 3.08; Mo(s) -1.98 1.59 -0.06; Mo(s) -1.13 -1.03 -0.10; Mo(s) 0.73 1.64 -0.13; Mo(s) 1.69 -0.93 -0.01; Mo(s) -0.07 -3.50 -0.12; H(l) -1.31 -5.29 2.45; H(l) -3.44 1.49 2.42; H(l) 5.06 -2.55 2.63"}}, "notes": ["On the clean face's lowest proposed path DFT found no saddle, as it only falls towards the products, so there is no top to compare.", "Some of the clean face's values are from a cell of another width.", "Where a top lies below the reactants or the products, the barrier is only the rise to the higher of those.", "In RPBE the reactant lies above the free molecule at this structure, so barriers and rates from that state mean little there."], "doubts": ["Some of these results are doubtful; see the notes after them."], "notes_on_the_results": {"doubts": ["In rev-vdW-DF2 1 of 5 starts of Al(CH3)3* didn't stay as they were. The lowest of those became Al(CH3)2* + CH3*, 0.42 eV below the given state, which may be short-lived.", "On PET-MAD 6 of 56 starts of Al(CH3)3* broke up, so it may split where it reaches the slab, as most of those starts put it in a ready hole in the layer. Its state is only the lowest that stayed whole.", "In rev-vdW-DF2 3 of 5 starts of Al(CH3)3* on the clean face didn't stay as they were. The lowest of those became Al(CH3)* + 2 CH3*, 1.31 eV below the given state, which may be short-lived."]}, "run_times": ["a search for a fragment's layers with the learned potential PET-MAD (190 atoms): 2,971 s on 16 vCPUs (AMD EPYC).", "anneals by molecular dynamics, and relaxations with a learned potential, and not DFT (140 atoms): 164 s on one shared H100.", "relaxations with a learned potential, and not DFT (140 atoms): 1 s on one shared H100.", "rev-vdW-DF2 relaxation of a slab in our DFT code, 4 runs (140 atoms): 162 to 389 s each on 16 vCPUs (AMD EPYC).", "rev-vdW-DF2 single point on a slab in our DFT code, with a search for lower electronic states, 3 runs (140 to 153 atoms): 88 to 1,906 s each on 16 vCPUs (AMD EPYC, Intel Xeon).", "a search for a fragment's poses with the learned potential PET-MAD (113 atoms): 751 s on 16 vCPUs (AMD EPYC).", "a search for a step's saddles with the learned potential PET-MAD, 2 runs (113 to 153 atoms): 2,338 to 2,932 s each on 16 vCPUs (Intel Xeon).", "a search for a fragment's poses among spectators with the learned potential PET-MAD (153 atoms): 1,437 s on 16 vCPUs (Intel Xeon).", "rev-vdW-DF2 search for a saddle and its ends in our DFT code, with the learned potential PET-MAD choosing the steps (153 atoms): 3,498 s on 16 vCPUs (Intel Xeon).", "r²SCAN+rVV10 single point on a slab in our DFT code, with a search for lower electronic states, 2 runs (140 to 153 atoms): 299 to 330 s each on 16 vCPUs (AMD EPYC).", "optB88-vdW single point on a slab in our DFT code, with a search for lower electronic states, 2 runs (140 to 153 atoms): 108 to 143 s each on 16 vCPUs (AMD EPYC).", "RPBE single point on a slab in our DFT code, with a search for lower electronic states, 2 runs (140 to 153 atoms): 78 to 122 s each on 16 vCPUs (AMD EPYC, Intel Xeon).", "rev-vdW-DF2 force constants of an adsorbate by finite differences in our DFT code, 3 runs (153 atoms): 1,376 to 3,549 s each on 16 vCPUs (Intel Xeon)."]}